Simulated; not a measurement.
{"formula": "Mg3In2Se6", "space_group": "R3", "property": "second-order optical susceptibility", "method": {"name": "r²SCAN perturbation theory to third order, for the electrons at low frequency with the ions held, on the structure from r²SCAN+rVV10", "program": "The DFT code, with our own scripts for the figures over directions", "known_error": "In our tests on 17 crystals with gaps over 1.5 eV in r²SCAN, a main entry was typically 15% from the one measured with infrared light and at worst 3 times it, in NaNO₂, and small entries were far rougher."}, "notes": ["The response has local fields but no excitons, and keeps r²SCAN's own gap, which is about 1.5 eV on its k-mesh, though a mesh can miss the band edges.", "d is half of χ⁽²⁾, in Voigt's notation with x along a and z along c. Symmetry, and Kleinman's at low frequency, gives the entries that aren't listed, and all change sign in the inverted crystal.", "A powder's d is Kurtz and Perry's root mean square over orientations, which ignores phase matching. The largest d is a size, without its sign.", "The remaining notes are on the crystal's structure and ground state.", "The gap in r²SCAN+rVV10 is typically 20 to 30% too narrow, by our tests."], "structure": {"cell": {"a": 7.226, "c": 20.198}, "sites": [["Mg", "9b", 0.0021, 0.3171, 0], ["In", "3a", 0, 0, 0.1636], ["In", "3a", 0, 0, 0.4993], ["Se", "3a", 0, 0, 0.2941], ["Se", "3a", 0, 0, 0.6287], ["Se", "3a", 0, 0, 0.9525], ["Se", "9b", 0.0223, 0.3542, 0.4614]], "relaxed_in": "r²SCAN+rVV10", "starting_structure": "a calculated one, made by putting other elements into a structure from the Materials Project or the Crystallography Open Database and relaxing it with the learned potential PET-OMat"}, "values": {"powder_d_pm_per_V": 12.0, "largest_d_with_pump_and_harmonic_polarised_alike_pm_per_V": 18.9, "light_polarised_for_that_d": "along c", "d_pm_per_V": {"d33": 18.9, "d11": 12.6, "d31": -5.43, "d22": 0.1}, "refractive_indices_for_light_polarised": {"across c": 2.31, "along c": 2.302}, "miller_ratio_pm_per_V": 0.148}, "ground_state": {"method": "r²SCAN+rVV10", "program": "dft", "energy_above_hull_meV_per_atom": 39, "magnetic_order": "none"}, "notes_on_the_results": {"notes": ["Miller's ratio is the powder's d over the cube of the mean linear susceptibility. The run bounds its own numerical error at 0.01 pm/V in an entry of d."]}, "run_times": {"this_property": ["r²SCAN DFPT Raman tensors and χ⁽²⁾ with their ground state (11 atoms, 4×4×4 k-mesh, 6×6×6 k-mesh for the density and further k-points of its own for the field's response): 6.0 min on 16 vCPUs (AMD EPYC)."]}}